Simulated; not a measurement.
{"formula": "Ba2AuSi3", "space_group": "Fddd", "property": "Mössbauer parameters", "of": {"nucleus": "197Au"}, "method": {"name": "r²SCAN", "program": "dft", "known_error": "Those of linear gold(I) were 11 to 38% too small, and those of square-planar gold(III) up to 1.9 mm/s off, most of all where the measured one is near zero."}, "notes": ["Spin–orbit coupling is left out, which can move the gradients at and beside Au. In our tests it moved some heavy elements' by next to nothing, and Bi's in Bi₂Se₃ by over half.", "The line was fitted to shifts from −1.47 to +2.45 mm/s, so one outside that range may be further off."], "caution": "The crystal's structure or ground state is in some doubt; see the notes after the results.", "structure": {"origin_choice": 2, "cell": {"a": 8.499, "b": 14.725, "c": 20.103}, "sites": [["Ba", "16g", 0.125, 0.125, 0.0005], ["Ba", "16g", 0.125, 0.125, 0.5012], ["Au", "16f", 0.125, 0.2919, 0.125], ["Si", "16f", 0.125, 0.4624, 0.125], ["Si", "32h", 0.1182, 0.2938, 0.8769]], "relaxed_in": "r²SCAN", "starting_structure": "a calculated one from the Alexandria database"}, "values": {"sites": {"Au": {"isomer_shift_mm_per_s": null, "quadrupole_splitting_mm_per_s": 5.19, "Vzz_1e21_V_per_m2": 49.0, "asymmetry": 0.03, "Vzz_axis": "along c"}}}, "ground_state": {"method": "r²SCAN", "program": "dft", "energy_above_hull_meV_per_atom": 0, "magnetic_order": "none"}, "notes_on_the_results": {"notes": ["The parameters are for atoms at rest. Velocities are for the γ ray of 77.3 keV. The splitting has the sign of eQVzz, for the ground level's tabulated quadrupole moment Q of +547 mb (Stone, IAEA, INDC(NDS)-0833, 2021).", "At Au the isomer shift comes out as +3.84 mm/s.", "By Löwdin's projections in the DFT code, Au's d orbitals hold 9.60 electrons, and dxy + dx²−y² − (dxz + dyz)/2 − dz² is −0.05, with z along the axis of Vzz. These counts move charge from anions to cations, so they compare only between sites with like neighbours, and to about 0.03 electron. A positive imbalance makes Vzz more positive, but uneven p orbitals, which aren't counted, often outweigh it.", "The isomer shift is against a source in Pt, from the density at the nucleus by a straight line that is fitted to the measured shifts of 12 sites. It misses those by nearly a fifth of their range, so the shift isn't given as a value.", "The remaining notes are on the crystal's structure and ground state.", "The ground state's bands, in r²SCAN, touch or overlap only slightly, and that functional can close a real gap."]}, "run_times": {"this_property": ["r²SCAN single point with electric field gradients (24 atoms, 384 k-points): 2.1 min on 4 vCPUs (Intel Xeon).", "r²SCAN single point with electric field gradients on a coarser k-mesh as a check (24 atoms, 160 k-points): 66 s on 4 vCPUs (Intel Xeon).", "r²SCAN single point (24 atoms, 160 k-points): 34 s on 16 vCPUs (Intel Xeon).", "Together these used 22 vCPU-minutes."]}}